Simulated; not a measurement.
{"formula": "In2Se3", "space_group": "P6_1", "property": "relaxed structure and formation energy", "method": {"name": "r²SCAN+rVV10", "program": "dft", "known_error": "On compounds with a large volume per atom in our tests, it missed measured formation enthalpies by 0.06 eV per atom and volumes by 1.7% on average."}, "notes": ["A learned potential took the relaxation's first steps, and DFT finished it. No distortion of lower symmetry was looked for, except any that an order of spins or orbitals brings, so the crystal may be unstable against one.", "The hull is built from a list of measured and predicted phases of these elements, in the same method. Most of those were relaxed by a learned potential and then loosely by DFT, which in a few left the potential's cell as it was.", "A label such as In1 counts that element's sites, in the structure's order.", "The formation energy is relative to fcc In and trigonal Se.", "The gap in r²SCAN+rVV10 is typically 20 to 30% too narrow, by our tests."], "values": {"formation_energy_eV_per_atom": -0.67, "energy_above_hull_meV_per_atom": 0, "cohesive_energy_eV_per_atom": 3.35, "band_gap_eV": 1.5, "gap_is_direct": true, "least_direct_gap_eV": 1.5, "density_g_per_cm3": 5.37, "volume_Å3_per_atom": 28.87, "magnetic_order": "none", "dimensions_of_bonding": 3, "is_polar": true, "nearest_neighbours_Å": {"In–Se": 2.57}, "neighbours": {"In1": "5 Se at 2.60 to 2.90 Å [InSe₅ trigonal bipyramid]", "In2": "4 Se at 2.57 to 2.64 Å [InSe₄, with angles of 94 to 119°]", "Se1": "3 In (1 at 2.57, 1 at 2.61 and 1 at 2.90 Å)", "Se2": "3 In (1 at 2.60, 1 at 2.64 and 1 at 2.65 Å)", "Se3": "3 In (1 at 2.58, 1 at 2.60 and 1 at 2.86 Å)"}, "shortest_distances_of_other_pairs_Å": {"In–In": 3.72}, "lowest_mixture_of_other_formulas": [{"formula": "In11Se16", "space_group": "P-4m2", "share_of_atoms": 0.982, "formation_energy_eV_per_atom": -0.661, "structure_is_by_analogy": true}, {"formula": "Se", "share_of_atoms": 0.018}], "energy_above_that_mixture_meV_per_atom": -20}, "measured": ["Measured at an unlisted temperature: a = 7.110 Å and c = 19.340 Å (Acta Crystallographica B 34, 1, 1978; COD 2106380). The relaxed volume is 2.3% larger. In the measured cell, the relaxed fractional coordinates put every atom within 0.07 Å of its measured place.", "The measured band gap is 1.92 eV, at room temperature, by cathodoluminescence, on a polycrystalline film, taken here to be of the form with space group P6_1 (Chaiken et al., arXiv:cond-mat/0303369, 2003).", "The measured optical gap is 1.87 eV, at an unstated temperature, from a Tauc plot of absorption, on a film, taken here to be of the form with space group P6_1 (Li et al., arXiv:2009.12885, 2020).", "The measured bulk modulus is 28.2 GPa, at room temperature, by x-ray diffraction under pressure, on a powder (Rasmussen, thesis, 2016).", "A measured gap includes the effects of vibrations and of spin–orbit coupling, which usually narrow it, and an optical one is lower again by the exciton's binding. Where the gap is indirect, a value that isn't said to be direct or indirect may be the lowest direct gap.", "Measured: band gap 1.81 eV (γ).", "Measured: band gap 2.0 eV (γ, approximate).", "Measured on In2Se3 (phase not stated): cohesive energy 3.05 eV per atom (heats of formation).", "Measured on In2Se3 (phase not stated): density 5.7 g/cm³.", "Measured on In2Se3 (orthorhombic): density 5.67 g/cm³.", "Measured on In2Se3 (hexagonal): density 5.8 g/cm³ (298 K).", "Measured on In2Se3 (phase not stated): formation enthalpy -326.4 kJ/mol (298.15 K).", "Measured on In2Se3 (R3m): formation enthalpy -275.8 kJ/mol (recommended value from an assessment of experiments).", "Measured on In2Se3 (phase not stated): formation enthalpy -82.2 kcal/mol (298 K, combustion calorimetry).", "Measured: volume 28.22 Å³/atom (diffraction)."], "structure": {"cell": {"a": 7.189, "c": 19.353}, "sites": [["In", "6a", 0.0091, 0.3099, 0], ["In", "6a", 0.0175, 0.6713, 0.139], ["Se", "6a", 0.0317, 0.6651, 0.3516], ["Se", "6a", 0.0415, 0.6937, 0.003], ["Se", "6a", 0.0755, 0.3454, 0.1461]], "relaxed_in": "r²SCAN+rVV10", "before_relaxation": {"source": "a measured one from the Crystallography Open Database", "space_group": "P6_1", "cell": {"a": 7.11, "c": 19.34}, "sites": [["In", "6a", 0.0111, 0.3142, 0], ["In", "6a", 0.0156, 0.674, 0.1388], ["Se", "6a", 0.025, 0.6604, 0.3483], ["Se", "6a", 0.0437, 0.6974, 0.0036], ["Se", "6a", 0.0728, 0.347, 0.1469]]}}, "notes_on_the_results": {"notes": ["Another structure of this formula, one built by analogy with a form of In₂S₃, in space group I4_1/amd, lies 4 meV per atom below the crystal, which counts as a tie, and its volume is about 6% smaller.", "The relaxed crystal is itself among the listed phases, one from the Materials Project, and the Materials Project or the COD lists a sample in its space group.", "No moments survive from a start with parallel spins.", "The band gap is direct, at Γ."]}, "run_times": {"relaxation_and_ground_state": ["r²SCAN+rVV10 single point, 2 runs (30 atoms): 17 s (54 k-points) and 79 s (32 k-points, spin-polarised) on 16 vCPUs.", "r²SCAN+rVV10 relaxation (30 atoms, 32 k-points, 6 steps): 3.6 min on 16 vCPUs (AMD EPYC).", "r²SCAN+rVV10 single point with band energies, 2 runs (30 atoms, 32 k-points): 48 s (bands at 3 k-points) and 63 s (bands at 30 k-points) on 16 vCPUs (AMD EPYC).", "Together these used 1.9 vCPU-hours."]}}